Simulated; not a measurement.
{"material": "amorphous In₃₂Zn₂₉Sn₂₈Zr₁₁ oxide", "family": "amorphous oxide semiconductors", "design": {"base": "In", "second": "Sn", "second_percent": 28, "third": "Zn", "third_percent": 29, "fourth": "Zr", "fourth_percent": 11}, "nominal_atomic_percent": {"In": 12.55, "O": 60.78, "Sn": 10.98, "Zn": 11.37, "Zr": 4.31}, "method": "One cell of this glass, which learned potentials quenched from the melt and DFT then relaxed. One cell's values scatter about the glass's. Springs kept the hot anions from pairing. So fast a quench leaves more disorder than a real glass has, and the composition may really crystallise or unmix. VASP then calculated the cells in r²SCAN+rVV10 at one k-point, without spin. A cell counts as relaxed if no force is over 0.15 eV/Å. A learned potential proposes how the ions follow a strain or a field, and directions in which it slides are pinned. That can leave one cell's modulus a fifth too high. The moduli are Voigt's averages, an upper bound. Neighbours are counted within 1.32 times the cation's usual distance to its three nearest anions, and their means are over the cations. The mean bond length averages each kind of bond's median. The formation energy is from the elements' crystals and molecules, whose runs had their own cutoff and k-meshes, with no correction. The electrons' responses are plain r²SCAN's. ε∞ is from our DFT code, by perturbation theory on a 3×3×3 mesh, with the cells as VASP had relaxed them. The ions' part of κ is VASP's, with Born charges from a finite field at one k-point. The spectrum is VASP's, of independent electrons on a 3×3×3 mesh, with the empty bands raised by HSE06's shift. Tauc's line is fitted where α is 30,000 to 200,000 per cm, and no gap is given where it ends well below the cells' lowest transitions. The index is at 633 nm, from our DFT code's ε∞, with that spectrum's dispersion.", "check_against_measurements": {"summary": "Against measurements on dense films and bulk glasses of oxides and oxynitrides, this method's mean error, and its root-mean-square error in a change, were: density 1% low and 5% (45 cases); Young's modulus 18% low and 21% (29 cases); index 1% high and 3% (34 cases); dielectric constant κ 3% low and 37% (76 cases); Tauc gap 13% low and 23% (31 cases, and 1 with no value). Over amorphous materials of all sorts, they were 1% high and 2% for 50 bond lengths, and 1% high and 13% for 53 coordination numbers. No formation energy or thermal conductivity was compared. Those cases had ε∞ from VASP's finite field at one k-point, so the index and κ with our DFT code's ε∞ haven't been compared with measurements.", "properties": {"density": {"bar": "met", "least_change_taken_as_resolved": "12%"}, "Young's modulus": {"bar": "missed, with an error in a change of 21% (23% among films), against a bar of 11% and 64% for predicting no change", "least_change_taken_as_resolved": "26%"}, "refractive index": {"bar": "missed, with an error in a change of 4.1% among films, against a bar of 3.5% and 19% for predicting no change", "least_change_taken_as_resolved": "7%"}, "dielectric constant κ": {"bar": "missed, with an error in a change of 37% (45% among films), against a bar of 15% and 90% for predicting no change", "least_change_taken_as_resolved": "57%"}, "mean bond length": {"bar": "missed, with an error in a change of 2.7% among films, against a bar of 2% and 22% for predicting no change", "least_change_taken_as_resolved": "4%"}, "mean coordination number": {"bar": "missed, with an error in a change of 13% (15% among films), against a bar of 10% and 69% for predicting no change", "least_change_taken_as_resolved": "17%"}}}, "atoms_in_the_cell": {"In": 12, "O": 59, "Sn": 10, "Zn": 11, "Zr": 5}, "density_g_per_cm3": 6.462, "youngs_modulus_gpa": 114.35, "mean_coordination": 5.526, "mean_bond_length_angstrom": 2.1, "formation_energy_ev_per_atom": -2.017, "static_dielectric_constant": 18.506, "refractive_index": 2.149, "bulk_modulus_gpa": 115.269, "shear_modulus_gpa": 42.839, "electronic_dielectric_constant": 4.418, "hse06_gap_between_levels_at_gamma_ev": 2.641, "failures": [], "structure_from_the_learned_potential": {"cubic_cell_side_angstrom": 10.655, "positions_angstrom": {"In": [[2.272, 9.009, 5.127], [5.921, 7.433, 7.356], [6.083, 4.772, 10.584], [10.19, 1.122, 3.883], [2.851, 3.824, 9.527], [3.851, 9.684, 8.281], [5.46, 2.855, 3.271], [0.473, 4.545, 7.526], [9.297, 10.15, 10.416], [5.861, 1.685, 8.939], [0.38, 8.772, 2.324], [0.365, 2.871, 0.812]], "O": [[3.928, 10.042, 4.299], [7.464, 6.228, 0.521], [6.986, 9.811, 5.152], [3.888, 7.374, 3.593], [2.149, 1.999, 10.532], [1.294, 2.617, 8.1], [4.101, 5.19, 0.399], [9.415, 6.123, 3.735], [9.912, 4.918, 9.393], [9.454, 5.781, 6.929], [7.226, 0.712, 10.299], [1.353, 2.078, 5.051], [4.226, 7.61, 8.769], [9.205, 3.652, 1.547], [1.061, 7.632, 4.018], [9.08, 8.846, 3.179], [1.936, 10.446, 6.756], [1.67, 7.747, 6.723], [4.316, 1.069, 7.429], [1.986, 7.302, 0.967], [9.184, 0.683, 5.67], [6.921, 3.855, 6.743], [9.727, 1.652, 10.357], [7.395, 8.771, 8.212], [1.003, 5.209, 5.614], [1.062, 10.295, 3.778], [1.479, 4.547, 0.485], [10.038, 7.076, 1.295], [7.013, 5.484, 3.06], [3.655, 2.445, 2.315], [4.468, 0.195, 9.954], [4.849, 9.189, 6.587], [6.602, 1.715, 4.589], [4.896, 4.489, 4.349], [3.192, 3.758, 6.767], [7.426, 3.347, 9.618], [7.902, 8.873, 0.582], [4.843, 3.536, 8.996], [6.979, 6.908, 5.683], [6.815, 5.982, 8.693], [3.946, 1.732, 4.983], [9.778, 10.462, 8.296], [10.358, 7.896, 9.278], [6.335, 3.138, 1.42], [9.872, 8.615, 6.279], [6.464, 8.111, 3.064], [0.491, 10.136, 0.765], [5.845, 10.621, 2.311], [6.982, 0.917, 7.184], [9.33, 3.105, 4.474], [3.017, 10.277, 1.98], [1.904, 5.597, 8.75], [8.616, 0.888, 2.362], [4.436, 6.105, 6.322], [4.831, 8.457, 0.736], [2.006, 9.533, 9.233], [9.332, 3.047, 7.39], [2.162, 4.77, 3.344], [0.915, 2.145, 2.643]], "Sn": [[2.552, 1.847, 6.642], [5.338, 0.333, 5.698], [0.583, 9.04, 7.854], [7.517, 10.043, 3.211], [8.232, 4.655, 8.178], [10.296, 6.781, 5.367], [8.039, 2.37, 5.929], [8.288, 9.859, 6.786], [7.999, 2.276, 0.729], [4.573, 9.008, 2.609]], "Zn": [[8.609, 4.388, 3.236], [2.244, 6.58, 2.769], [3.711, 7.105, 10.624], [5.054, 4.244, 6.988], [10.237, 1.722, 8.451], [0.674, 3.791, 4.223], [6.083, 9.906, 0.311], [3.023, 6.606, 7.55], [3.083, 4.825, 5.115], [3.063, 4.197, 1.745], [7.854, 7.509, 9.725]], "Zr": [[5.722, 6.374, 4.342], [0.425, 6.341, 10.432], [8.151, 7.059, 2.213], [2.448, 0.093, 0.151], [2.635, 1.154, 3.454]]}}, "structure_relaxed_by_dft": {"cubic_cell_side_angstrom": 10.638, "positions_angstrom": {"In": [[2.295, 8.972, 5.108], [5.92, 7.428, 7.349], [6.076, 4.765, 10.557], [10.176, 1.113, 3.882], [2.847, 3.816, 9.505], [3.82, 9.675, 8.249], [5.464, 2.871, 3.254], [0.482, 4.534, 7.504], [9.288, 10.119, 10.396], [5.849, 1.683, 8.927], [0.387, 8.769, 2.329], [0.368, 2.861, 0.808]], "O": [[3.942, 10.049, 4.295], [7.487, 6.198, 0.505], [6.989, 9.815, 5.129], [3.852, 7.393, 3.624], [2.153, 1.997, 10.518], [1.295, 2.61, 8.103], [4.1, 5.182, 0.406], [9.374, 6.09, 3.724], [9.899, 4.905, 9.384], [9.434, 5.78, 6.922], [7.217, 0.703, 10.27], [1.346, 2.082, 5.051], [4.226, 7.61, 8.752], [9.191, 3.64, 1.543], [1.048, 7.609, 4.015], [9.076, 8.823, 3.192], [1.952, 10.422, 6.75], [1.673, 7.737, 6.72], [4.314, 1.076, 7.426], [1.985, 7.291, 0.959], [9.187, 0.686, 5.675], [6.914, 3.852, 6.73], [9.716, 1.639, 10.337], [7.392, 8.758, 8.205], [0.992, 5.208, 5.594], [1.071, 10.273, 3.791], [1.475, 4.545, 0.486], [10.031, 7.071, 1.308], [6.969, 5.472, 3.039], [3.667, 2.42, 2.295], [4.452, 0.191, 9.939], [4.862, 9.182, 6.574], [6.585, 1.741, 4.593], [4.871, 4.484, 4.351], [3.176, 3.768, 6.774], [7.422, 3.334, 9.595], [7.891, 8.861, 0.608], [4.84, 3.535, 8.984], [6.985, 6.907, 5.663], [6.793, 5.969, 8.675], [3.928, 1.741, 4.99], [9.761, 10.442, 8.277], [10.304, 7.894, 9.275], [6.325, 3.129, 1.398], [9.851, 8.596, 6.268], [6.448, 8.096, 3.063], [0.488, 10.136, 0.773], [5.837, 10.611, 2.298], [6.976, 0.919, 7.176], [9.304, 3.1, 4.461], [2.99, 10.237, 1.992], [1.898, 5.594, 8.743], [8.599, 0.888, 2.358], [4.435, 6.106, 6.303], [4.822, 8.438, 0.742], [1.986, 9.504, 9.227], [9.331, 3.046, 7.375], [2.156, 4.753, 3.328], [0.916, 2.134, 2.641]], "Sn": [[2.546, 1.848, 6.64], [5.341, 0.346, 5.688], [0.576, 9.022, 7.839], [7.509, 10.013, 3.18], [8.223, 4.648, 8.168], [10.253, 6.768, 5.346], [8.033, 2.37, 5.923], [8.276, 9.845, 6.767], [7.991, 2.264, 0.717], [4.565, 9.005, 2.607]], "Zn": [[8.554, 4.362, 3.224], [2.232, 6.564, 2.764], [3.708, 7.093, 10.599], [5.049, 4.242, 6.964], [10.223, 1.714, 8.441], [0.653, 3.786, 4.196], [6.066, 9.882, 0.282], [3.023, 6.59, 7.544], [3.05, 4.821, 5.107], [3.066, 4.174, 1.74], [7.874, 7.492, 9.701]], "Zr": [[5.693, 6.375, 4.344], [0.428, 6.322, 10.429], [8.139, 7.043, 2.204], [2.448, 0.088, 0.156], [2.641, 1.158, 3.461]]}}, "run_times": ["r²SCAN response to a field in our DFT code, 4 runs (97 atoms): 26 to 31 s each on one H100."]}